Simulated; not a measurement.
{"formula": "Sr3PbO", "space_group": "Pm-3m", "property": "surface energy and work function", "of": {"face": "(1 1 0)", "termination": "half a plane of Sr, with SrPbO at 1.82 Å beneath it as cut"}, "method": {"name": "r²SCAN+rVV10 on a slab", "program": "dft", "known_error": "In our r²SCAN tests, work functions were 0.2 eV too low on average and up to 0.7 (37 faces of 16 crystals), and five elements' mean surface energies within 21% of measurement; compounds' are untested."}, "notes": ["The surface stress is rough: in our test on one face of a metal, it went from 0.8 to 1.9 N/m with the mesh and the thickness.", "The cut leaves half of one plane on each side, and a face that ends in a whole plane can have very different values.", "The cut breaks 16.1 Sr–Pb (3.63 Å) and 5.4 Sr–O (2.57 Å) bonds per nm², for the two new faces together.", "The slab is bare and stoichiometric. A learned potential (PET-OMat) chose its cut and starting positions, from which r²SCAN+rVV10 relaxed it. A reconstruction may have been missed, and no other thickness was tried.", "The values leave out spin–orbit coupling."], "caution": "Some of these results are doubtful; see the notes after them.", "structure": {"cell": {"a": 5.14}, "sites": [["Sr", "3c", 0, 0.5, 0.5], ["Pb", "1a", 0, 0, 0], ["O", "1b", 0.5, 0.5, 0.5]], "relaxed_in": "r²SCAN+rVV10", "starting_structure": "a measured one from the Crystallography Open Database", "slab": {"atoms": 20, "thickness_A": 14.5, "surface_cell": {"a": 5.14, "b": 7.27, "gamma": 90.0}}}, "values": {"surface_energy_J_per_m2": 0.83, "work_function_eV": 1.94, "tensile_surface_stress_averaged_over_directions_N_per_m": 0.4, "outer_atoms_move_out_from_slab_middle_A": {"Sr": -0.38}}, "ground_state": {"method": "r²SCAN+rVV10", "program": "dft", "energy_above_hull_meV_per_atom": 0, "magnetic_order": "none"}, "notes_on_the_results": {"notes": ["Those differ slightly, which adds to the error of any difference between the runs, and can by itself fail a check.", "The remaining notes are on the crystal's structure and ground state.", "The ground state's bands, in r²SCAN+rVV10, touch or overlap only slightly, and that functional can close a real gap."]}, "run_times": {"this_property": ["The learned potential PET-OMat, first guess at the structure, which DFT may not use (5 atoms): 7 s on 4 vCPUs (Intel Xeon).", "The learned potential PET-OMat, screening and relaxations of candidate slabs, 3 runs (at most 112 atoms): from 31 s (1 face) to 1.7 min (7 faces) on 16 vCPUs (AMD EPYC), summing to 2.9 min.", "r²SCAN+rVV10 relaxation in a fixed cell, 4 runs (cell with vacuum): from 23 s (25 atoms, 25 k-points, 5 steps) to 67 s (50 atoms, 15 k-points, 6 steps) on 16 vCPUs (AMD EPYC), summing to 3.0 min.", "r²SCAN+rVV10 relaxation in a fixed cell (20 atoms, 40 k-points, cell with vacuum, 4 steps): 88 s on 4 vCPUs (Intel Xeon 6975P-C).", "r²SCAN+rVV10 single point, 5 runs: from 13 s (10 atoms, 858 k-points) to 94 s (50 atoms, 40 k-points, cell with vacuum) on 16 vCPUs (AMD EPYC), summing to 3.0 min.", "r²SCAN+rVV10 single point, 4 runs: from 12 s (5 atoms, 1,573 k-points) to 3.1 min (20 atoms, 88 k-points, cell with vacuum) on 4 vCPUs, summing to 4.6 min.", "r²SCAN+rVV10 single point (30 atoms, 66 k-points, cell with vacuum): 2.6 min on 16 vCPUs (AMD EPYC).", "r²SCAN+rVV10 single point with band energies (50 atoms, 40 k-points, bands at 14 k-points, cell with vacuum): 1.9 min on 16 vCPUs (AMD EPYC).", "Together these used 4.0 vCPU-hours.", "These runs were for 5 cuts of its faces together."]}}